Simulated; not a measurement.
{"formula": "AgCo2Br6", "space_group": "C2/c", "property": "electric field gradients and quadrupole couplings", "method": {"name": "r²SCAN+U+rVV10 (U = 2.3 eV on Co)", "program": "dft", "known_error": "In our tests on 74 crystals, none a known magnet or with a U, 83 quadrupole couplings lay typically 10% from the measured ones, but small ones can be far off, and in four salts with nearly degenerate d orbitals Fe's Mössbauer splittings were mostly 1.6 to 3 times too large."}, "notes": ["The gradients are for atoms at rest. Vzz is the tensor's principal value of largest size. A coupling is the size of eQVzz/h, for the isotope's tabulated quadrupole moment Q (Stone, IAEA, INDC(NDS)-0833, 2021). A site's number counts its element's sites in the structure's order.", "The gradients are those of the magnetic state, whose order, uneven filling of the orbitals or slight distortion can give a site a gradient or an asymmetry that the structure's symmetry forbids. Where it makes a site's atoms differ, the largest is given. An NQR line leaves out the hyperfine field of that order, which would split it.", "The remaining notes are on the crystal's structure and ground state.", "In our tests on five chlorides and bromides, the gap in r²SCAN with a U was up to 1.5 eV too narrow.", "r²SCAN+U+rVV10 can choose the wrong magnetic order, or give one to a crystal that really has none."], "caution": "Some of these results are doubtful; see the notes after them.", "structure": {"cell": {"a": 12.609, "b": 11.254, "c": 7.053, "beta": 95.34}, "sites": [["Ag", "4e", 0, 0.0978, 0.25], ["Co", "8f", 0.188, 0.4234, 0.3063], ["Br", "8f", 0.12, 0.0797, 0.643], ["Br", "8f", 0.1284, 0.2524, 0.12], ["Br", "8f", 0.1221, 0.4084, 0.618]], "relaxed_in": "r²SCAN+U+rVV10 (U = 2.3 eV on Co)", "starting_structure": "a calculated one from the Alexandria database"}, "values": {"sites": {"Ag": {"Vzz_1e21_V_per_m2": -5.09, "asymmetry": 0.03}, "Co": {"Vzz_1e21_V_per_m2": -1.5, "asymmetry": 0.85, "isotope": "59Co", "quadrupole_coupling_size_MHz": 15.2, "highest_NQR_line_MHz": 3.01}, "Br1": {"Vzz_1e21_V_per_m2": 26.2, "asymmetry": 0.89, "Vzz_axis": "at 37° to its shortest bond (to Co)", "isotope": "79Br", "quadrupole_coupling_size_MHz": 195, "highest_NQR_line_MHz": 110}, "Br2": {"Vzz_1e21_V_per_m2": 31.0, "asymmetry": 0.89, "Vzz_axis": "at 47° to its shortest bond (to Co)", "isotope": "79Br", "quadrupole_coupling_size_MHz": 232, "highest_NQR_line_MHz": 130}, "Br3": {"Vzz_1e21_V_per_m2": -22.7, "asymmetry": 0.76, "Vzz_axis": "at 89° to its shortest bond (to Co)", "isotope": "79Br", "quadrupole_coupling_size_MHz": 169, "highest_NQR_line_MHz": 92.5}}}, "ground_state": {"method": "r²SCAN+U+rVV10", "program": "dft", "energy_above_hull_meV_per_atom": 65, "magnetic_order": "antiferromagnetic"}, "notes_on_the_results": {"notes": ["By Löwdin's projections, Br1's p orbital along the axis of Vzz holds 1.69 electrons, and the two across it 1.90 each on average; Br2's p orbital along the axis of Vzz holds 1.66 electrons, and the two across it 1.90 each on average; Br3's p orbital along the axis of Vzz holds 1.95 electrons, and the two across it 1.78 each on average. These counts move charge from anions to cations, so they compare only between sites with like neighbours, and to about 0.03 electron. In our tests such counts followed large changes of a gradient, but not always those of about 10%.", "Where the asymmetry is near 1, Vzz's sign and axis say little.", "The remaining notes are on the crystal's structure and ground state.", "The electrons with a U may settle in several states, and this is the lowest that a search found in this cell."]}, "run_times": {"this_property": ["r²SCAN+U+rVV10 single point with electric field gradients (18 atoms, 90 k-points, spin-polarised): 72 s on 16 vCPUs (Intel Xeon).", "r²SCAN+U+rVV10 single point (18 atoms, 90 k-points, spin-polarised): 91 s on 16 vCPUs (Intel Xeon).", "Together these used 43 vCPU-minutes."]}}